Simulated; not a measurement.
{"formula": "TlTiO(PO4)", "space_group": "Pna2_1", "property": "the electronic and static permittivities, Born charges and optical vibrations at Γ", "method": {"name": "the dielectric response, starting from the crystal as relaxed in r²SCAN+D4", "program": "our DFT code", "run_in": "r²SCAN+D4", "as_run": ["Our DFT code calculated the response to a field by perturbation theory in r²SCAN, and the vibrations at Γ from displacements in r²SCAN+D4, for the relaxed crystal."], "by_quantity": ["birefringence: r²SCAN, of the electrons alone, at long wavelengths; in size", "electronic permittivity: r²SCAN", "refractive index: r²SCAN, of the electrons alone, at long wavelengths"], "in_general": "Perturbation theory gives the electronic permittivity and, except in most magnets, the Born charges. Where it can't take the ground state's functional, another stands in. Harmonic vibrations give the ions' part. Against measurements, r²SCAN's electronic permittivity was typically 5% off (HSE06's 2%), at worst 31% high or 66% low, and the top frequency 3%. Across 120 crystals, r²SCAN's static permittivity was typically 4% off below 20, and 21% above. Our DFT code gives the electrons' response and force constants. A repeat uses VASP. Our own scripts take slopes where runs give only forces or Berry phases, impose symmetry and sum rules, find the modes, and apply Gonze and Lee's formulas."}, "notes": ["Our DFT code calculated the response to a field by perturbation theory in r²SCAN, and the vibrations at Γ from displacements in r²SCAN+D4, for the relaxed crystal."], "values": {"electronic_permittivity": "4.2 (in r²SCAN)", "static_permittivity": 27.4, "refractive_index": "2.049 (in r²SCAN)", "birefringence": "0.074 (in r²SCAN)", "lowest_optical_vibration_at_Γ_in_cm⁻¹": 23, "highest_vibration_at_Γ_without_the_longitudinal_shift_in_cm⁻¹": 1102, "highest_vibration_at_Γ_with_the_longitudinal_shift_in_cm⁻¹": 1106}, "structure": {"cell": {"a": 13.029, "b": 6.568, "c": 10.494}, "sites": [["Tl", "4a", 0.1067, 0.2035, 0], ["Tl", "4a", 0.117, 0.7829, 0.2493], ["Ti", "4a", 0.1286, 0.4971, 0.5803], ["Ti", "4a", 0.2451, 0.7628, 0.8307], ["P", "4a", 0.0012, 0.3304, 0.3249], ["P", "4a", 0.1787, 0.004, 0.5731], ["O", "4a", 0.0134, 0.5455, 0.7006], ["O", "4a", 0.0142, 0.4764, 0.4376], ["O", "4a", 0.0943, 0.805, 0.8467], ["O", "4a", 0.0993, 0.2029, 0.3064], ["O", "4a", 0.1138, 0.1937, 0.6022], ["O", "4a", 0.1144, 0.8152, 0.541], ["O", "4a", 0.2205, 0.4597, 0.4441], ["O", "4a", 0.2204, 0.5523, 0.6991], ["O", "4a", 0.2511, 0.4585, 0.1883], ["O", "4a", 0.248, 0.5478, 0.9596]], "relaxed_in": "r²SCAN+D4", "starting_structure": "a measured one from the Crystallography Open Database"}, "notes_on_the_results": {"notes": ["Electronic permittivity ε∞, with the ions held: 4.05 along a, 4.18 along b and 4.36 along c, with a mean of 4.20. Well below the gap and above the vibrations, the mean gives a refractive index of 2.049, and the birefringence is 0.074.", "Born charges in e, as means over directions, with their range over an element's sites: Tl +1.83, Ti +5.76 to +6.11, P +4.25 to +4.39, O −2.96 to −2.12.", "Static permittivity, with the ions free and the cell held: 19.1 along a, 23.4 along b and 39.7 along c, with a mean of 27.4. Of the 23.2 that the ions add to the mean, 2.53 comes from the vibration at 178 cm⁻¹ (kinetic energy 48% Ti and 45% O). The lowest vibration that adds 0.1 or more is at 28 cm⁻¹ (83% Tl), and adds 1.82. The polar vibrations' mean frequency, weighted by what each adds and taken over inverse squares, is 65 cm⁻¹.", "Optical vibrations at Γ, without the longitudinal shift, run from 23 to 1102 cm⁻¹, and number 189. The lowest one's kinetic energy is 98% Tl, and the highest one's 63% O and 35% P. With the field that a long polar wave brings, the highest frequency in any direction is 1106 cm⁻¹."]}, "run_times": {"this_calculation": ["Our DFT code, r²SCAN+D4 finite-difference Γ-point phonons with their ground state (64 atoms, 12 k-points): 28 min on 16 vCPUs (AMD EPYC).", "Our DFT code, r²SCAN DFPT permittivity and Born charges with their ground state (64 atoms, 12 k-points, further k-points of its own for the field's response): 79 s on 16 vCPUs (Intel Xeon).", "Together these used 7.9 vCPU-hours."]}}